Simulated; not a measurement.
{"material": "VH₂ on 6H-SiC(0001)", "family": "contacts to silicon carbide", "design": {"semiconductor": "6H-SiC", "face": "(0001)", "contact": "VH2"}, "name": "VH₂ on 6H-SiC(0001)", "semiconductor": "6H-SiC", "semiconductor_face": "(0001)", "contact": "VH2", "contact_structure": "relaxed from COD 1538936", "contact_space_group": "Fm-3m", "spin": "none, so any magnetic order is left out", "terminating_element": null, "segregated_element": null, "method": "Periodic cells of alternating semiconductor and contact, each with two interfaces and its own orientation of the contact, which takes the strain. The learned potential PET-MAD chose each cell's endings and arrangement. Our DFT code then relaxed all but the semiconductor's middle in r²SCAN (PAW, 480 eV). A barrier joins r²SCAN's Fermi level to the bulk's HSE06 band edges through the electrostatic potential in that middle, with spin–orbit coupling in the valence edge. It is the named face's, and the interface energy is the mean of that face's and the opposite one's. The interface energy is against the bulk semiconductor and the strained contact, whose strain energy is the learned potential's, at the chemical potentials given, which are in the middle of any range that is left free, and against the pure element for any added atoms. That with no reservoir has each cell at the potentials that favour it least, of those that the two crystals allow. A relaxation has settled once its forces are under 0.12 eV/Å and the next step promises under 0.03 eV, or once they are under 0.35 eV/Å and two steps have gained under 0.03 eV.", "check_against_measurements": {"summary": "This method failed its comparison with measurements on such contacts. Against 8 published barriers of cleanly laid or reacted contacts on bare 6H-SiC, it was 0.39 eV off (root mean square), and 0.18 eV too high on average. Seven more, on oxygen-covered 3C-SiC, were 0.71 eV too low. Over all 15, the difference between two contacts was 0.51 eV off, which is worse than the 0.41 eV of predicting none, and had the right sign in only 12 of 23 pairs that differ by 0.2 eV or more. Most compounds, and interface energies, are unchecked. The calculated gaps are 0.11 to 0.14 eV under the measured ones in Hara's thesis (Kyoto University). So these values are this method's, and aren't known to be a real contact's.", "properties": {}}, "notes": ["with one cell, the barrier is that of the arrangement found, and another search could give a different one", "on this polar face the barrier is rough, as the potential's slope in the semiconductor's middle is followed in a straight line to the face", "every interface is clean and at 0 K; the search lets the outer 3 to 4 Å of each crystal mix, which for a reactive metal can take up most or all of the contact, as that may be only 11 Å thick", "the search is short and can miss the lowest arrangement, and the barriers have no image lowering or band bending", "the k-mesh is shifted to leave out the zone's centre, so states at a band's very edge aren't sampled; a negative barrier means that the Fermi level lies in the band, and its size is rough", "VASP supplied the band edges' small steps from the k-mesh to the true extrema, and the spin–orbit shift", "the search could add or remove outer atoms, so the element that meets the contact needn't be the one that usually ends this face"], "electron_barrier_eV": 0.25, "hole_barrier_eV": 2.65, "hse06_band_gap_eV": 2.91, "interface_energy_J_per_m2": 0.81, "interface_energy_with_no_reservoir_J_per_m2": 1.51, "values_are": "means over the cells", "cells_without_a_result": 0, "barrier_standard_error_eV": 0.27, "barrier_standard_error_is": "from the 0.27 eV by which such a contact's cells usually scatter", "chemical_potentials_against_the_elements_eV": {"Si": -0.36, "C": -0.36, "V": -0.35, "H": -0.18}, "cells": [{"contact_face": "(111)", "contact_strains_percent": [3.9, 3.9], "area_angstrom2": 24.6, "formula": "C27H30Si30V18", "electron_barrier_eV": 0.25, "hole_barrier_eV": 2.65, "interface_energy_J_per_m2": 0.81, "rough_electron_barrier_at_the_opposite_face_eV": 0.77, "k_mesh": [6, 6, 1], "largest_force_eV_per_angstrom": 0.049, "relaxation_settled": true, "thickest_mixed_layer_angstrom": 0.0, "contact_atoms": 48, "contact_atoms_over_3.6_angstrom_from_the_semiconductors": 36, "structure_from_the_learned_potential": {"lattice_angstrom": [[0.0, 5.329, 0.0], [-4.615, -2.664, 0.0], [-1.476, -0.86, 37.833]], "species": ["H", "H", "H", "V", "V", "V", "H", "H", "H", "H", "H", "H", "V", "V", "V", "Si", "Si", "Si", "C", "C", "C", "Si", "Si", "Si", "C", "C", "C", "Si", "Si", "Si", "C", "C", "C", "Si", "Si", "Si", "C", "C", "C", "Si", "Si", "Si", "C", "C", "C", "Si", "Si", "Si", "C", "C", "C", "Si", "Si", "Si", "C", "C", "C", "Si", "Si", "Si", "C", "C", "C", "Si", "Si", "Si", "C", "C", "C", "Si", "Si", "Si", "V", "V", "V", "H", "H", "H", "H", "H", "H", "V", "V", "V", "H", "H", "H", "H", "H", "H", "V", "V", "V", "H", "H", "H", "H", "H", "H", "V", "V", "V", "H", "H", "H"], "cartesian_positions_angstrom": [[-3.082, -1.778, -16.828], [-1.543, 0.886, -16.828], [-4.62, 0.886, -16.828], [-1.544, -0.888, -16.297], [-4.62, -0.888, -16.297], [-3.082, 1.776, -16.297], [-3.082, -0.002, -15.764], [-4.621, -2.666, -15.764], [-1.544, 2.662, -15.764], [-4.614, -0.894, -14.481], [-3.076, 1.77, -14.481], [-1.537, -0.894, -14.481], [-4.612, -2.67, -13.934], [-3.074, -0.005, -13.934], [-1.536, 2.659, -13.934], [-1.536, 0.884, -12.245], [-3.074, -1.78, -12.245], [-4.613, 0.884, -12.245], [-1.538, 0.887, -10.381], [-3.076, 3.551, -10.381], [-4.614, 0.887, -10.381], [-1.538, 4.439, -9.751], [-4.615, -0.89, -9.751], [-3.077, 1.775, -9.751], [-3.078, 1.775, -7.876], [-1.54, 4.439, -7.876], [-4.616, -0.89, -7.876], [-4.616, -2.666, -7.232], [-3.078, -0.001, -7.232], [-1.54, 2.663, -7.232], [-3.078, -0.0, -5.345], [-0.002, -0.0, -5.345], [-1.54, 2.664, -5.346], [-0.001, 1.776, -4.715], [-1.539, 4.441, -4.715], [-3.078, 1.776, -4.715], [0.0, 1.776, -2.831], [-1.538, 4.441, -2.831], [-3.077, 1.776, -2.831], [-1.538, 0.888, -2.204], [-3.077, -1.776, -2.204], [0.0, 3.553, -2.204], [-1.538, 0.888, -0.317], [-3.077, -1.776, -0.317], [0.0, 3.553, -0.317], [-3.077, 0.0, 0.314], [0.0, 0.0, 0.314], [-1.538, 2.664, 0.314], [-3.077, 0.0, 2.206], [0.0, 0.0, 2.206], [-1.538, 2.664, 2.206], [-1.538, 0.888, 2.831], [-3.077, -1.776, 2.831], [0.0, 3.553, 2.831], [-1.538, 0.889, 4.728], [-3.076, -1.775, 4.728], [0.001, 3.554, 4.728], [0.001, 1.777, 5.344], [-1.538, 4.442, 5.344], [-3.076, 1.777, 5.344], [-3.076, 1.777, 7.247], [-1.538, 4.442, 7.247], [-4.614, -0.887, 7.247], [-4.615, 2.666, 7.862], [-1.538, 2.665, 7.862], [-3.076, 0.001, 7.862], [-0.011, 5.328, 9.768], [-3.088, -0.001, 9.768], [-1.549, 2.664, 9.768], [-1.542, 4.441, 10.366], [-3.08, 1.777, 10.366], [-0.004, 1.777, 10.366], [-4.579, 2.678, 12.184], [-1.502, 2.678, 12.184], [-3.041, 0.014, 12.184], [-3.043, 3.565, 12.656], [-4.581, 0.901, 12.656], [-1.504, 0.901, 12.656], [-4.567, 2.686, 13.99], [-1.491, 2.686, 13.99], [-3.029, 0.021, 13.99], [-3.028, 3.576, 14.473], [-4.566, 0.912, 14.473], [-1.49, 0.912, 14.473], [-3.028, 1.798, 15.031], [-1.49, 4.462, 15.031], [-4.566, -0.867, 15.031], [-3.024, 3.575, 16.285], [-4.562, 0.911, 16.285], [-1.486, 0.911, 16.285], [-4.563, -0.863, 16.834], [-1.486, 4.466, 16.834], [-3.024, 1.801, 16.834], [-1.485, 2.688, 17.384], [-3.024, 0.024, 17.384], [-4.562, 2.688, 17.384], [-4.56, -0.864, 18.645], [-1.483, 4.465, 18.645], [-3.022, 1.8, 18.645], [-1.484, 2.691, 19.194], [-3.022, 0.026, 19.194], [-4.56, 2.691, 19.194], [-3.022, 3.578, 19.733], [-4.56, 0.913, 19.733], [-1.484, 0.913, 19.733]]}, "structure_relaxed_in_r2scan": {"lattice_angstrom": [[0.0, 5.329, 0.0], [-4.615, -2.664, 0.0], [-1.518, -0.886, 37.735]], "species": ["H", "H", "H", "V", "V", "V", "H", "H", "H", "H", "H", "H", "V", "V", "V", "Si", "Si", "Si", "C", "C", "C", "Si", "Si", "Si", "C", "C", "C", "Si", "Si", "Si", "C", "C", "C", "Si", "Si", "Si", "C", "C", "C", "Si", "Si", "Si", "C", "C", "C", "Si", "Si", "Si", "C", "C", "C", "Si", "Si", "Si", "C", "C", "C", "Si", "Si", "Si", "C", "C", "C", "Si", "Si", "Si", "C", "C", "C", "Si", "Si", "Si", "V", "V", "V", "H", "H", "H", "H", "H", "H", "V", "V", "V", "H", "H", "H", "H", "H", "H", "V", "V", "V", "H", "H", "H", "H", "H", "H", "V", "V", "V", "H", "H", "H"], "cartesian_positions_angstrom": [[-3.079, -1.776, -16.801], [-1.541, 0.889, -16.801], [-4.617, 0.889, -16.801], [-1.542, -0.887, -16.243], [-4.618, -0.887, -16.243], [-3.08, 1.778, -16.243], [-3.079, 0.001, -15.749], [-4.618, -2.664, -15.749], [-1.541, 2.666, -15.749], [-4.616, -0.888, -14.45], [-3.078, 1.777, -14.45], [-1.54, -0.888, -14.45], [-4.615, -2.665, -13.96], [-3.077, -0.0, -13.96], [-1.539, 2.664, -13.96], [-1.538, 0.888, -12.261], [-3.077, -1.776, -12.261], [-4.615, 0.888, -12.261], [-1.539, 0.888, -10.377], [-3.076, 3.553, -10.377], [-4.615, 0.888, -10.376], [-1.538, 4.441, -9.76], [-4.615, -0.889, -9.76], [-3.077, 1.777, -9.76], [-3.078, 1.775, -7.87], [-1.536, 4.44, -7.87], [-4.615, -0.886, -7.87], [-4.614, -2.663, -7.24], [-3.075, -0.001, -7.24], [-1.54, 2.664, -7.24], [-3.076, 0.0, -5.344], [-0.001, 0.001, -5.344], [-1.539, 2.663, -5.344], [0.001, 1.777, -4.721], [-1.538, 4.44, -4.721], [-3.078, 1.777, -4.721], [0.0, 1.776, -2.831], [-1.538, 4.441, -2.831], [-3.077, 1.776, -2.831], [-1.538, 0.888, -2.204], [-3.077, -1.776, -2.204], [0.0, 3.553, -2.204], [-1.538, 0.888, -0.317], [-3.077, -1.776, -0.317], [0.0, 3.553, -0.317], [-3.077, 0.0, 0.314], [0.0, 0.0, 0.314], [-1.538, 2.664, 0.314], [-3.077, 0.0, 2.206], [0.0, 0.0, 2.206], [-1.538, 2.664, 2.206], [-1.538, 0.888, 2.831], [-3.077, -1.776, 2.831], [0.0, 3.553, 2.831], [-1.538, 0.889, 4.722], [-3.077, -1.777, 4.722], [-0.001, 3.554, 4.722], [0.0, 1.777, 5.348], [-1.54, 4.441, 5.348], [-3.077, 1.776, 5.349], [-3.079, 1.776, 7.241], [-1.538, 4.44, 7.24], [-4.616, -0.886, 7.239], [-4.616, 2.666, 7.869], [-1.54, 2.664, 7.869], [-3.077, -0.0, 7.869], [-0.0, 5.329, 9.752], [-3.077, 0.0, 9.752], [-1.539, 2.665, 9.752], [-1.538, 4.442, 10.38], [-3.076, 1.777, 10.38], [0.0, 1.777, 10.38], [-4.614, 2.666, 12.16], [-1.537, 2.666, 12.16], [-3.076, 0.001, 12.16], [-3.076, 3.553, 12.619], [-4.614, 0.889, 12.619], [-1.538, 0.889, 12.619], [-4.612, 2.665, 13.927], [-1.535, 2.665, 13.927], [-3.074, 0.0, 13.927], [-3.074, 3.552, 14.396], [-4.613, 0.888, 14.396], [-1.536, 0.888, 14.396], [-3.073, 1.777, 14.97], [-1.534, 4.442, 14.97], [-4.611, -0.887, 14.97], [-3.067, 3.555, 16.228], [-4.605, 0.891, 16.228], [-1.528, 0.891, 16.228], [-4.604, -0.885, 16.785], [-1.527, 4.444, 16.785], [-3.066, 1.78, 16.785], [-1.526, 2.667, 17.323], [-3.064, 0.003, 17.323], [-4.602, 2.667, 17.323], [-4.597, -0.885, 18.584], [-1.52, 4.444, 18.584], [-3.059, 1.779, 18.584], [-1.52, 2.667, 19.12], [-3.058, 0.002, 19.12], [-4.596, 2.667, 19.12], [-3.058, 3.555, 19.676], [-4.596, 0.891, 19.676], [-1.519, 0.891, 19.676]]}}], "notes_on_the_results": {"notes": ["the search could add or remove atoms at the chemical potentials given, as if from a reservoir, and the interface energy includes what that gained; had the two crystals been their only source, with pure elements left over, the same cells would give 1.51 J/m², or less if those elements reacted in turn"]}, "run_times": ["structure search with the learned potential PET-MAD, 2 runs (105 to 245 atoms): 928 to 1,175 s each on 16 vCPUs (AMD EPYC).", "r²SCAN relaxation in our DFT code (105 atoms): 144 s on 16 vCPUs (AMD EPYC).", "r²SCAN single point in our DFT code (105 atoms): 188 s on 16 vCPUs (AMD EPYC)."]}